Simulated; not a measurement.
{"formula": "CrBr3", "space_group": "R-3", "property": "the optical frequencies, with the atoms that move in each", "method": {"name": "lattice dynamics at Γ, starting from the crystal as relaxed in rVV10", "program": "VASP 6.6.1", "run_in": "rVV10", "as_run": ["VASP calculated the vibrations at Γ from displacements in rVV10, for the relaxed crystal, in its magnetic order."], "in_general": "The harmonic frequencies at the zone centre of the primitive cell are calculated in the ground state's own method and magnetic order, for a metal or an insulator. They leave out the longitudinal shift, anharmonicity and the rest of the zone, so they can't show that a crystal is stable. Against 15 or more crystals' measurements, r²SCAN's and HSE06's highest frequency was typically 2 or 3% off, more if soft. Our DFT code gives the force constants, or VASP the forces on displaced atoms, from which our own scripts take them. The scripts impose the crystal's symmetry and the acoustic sum rule, and find the modes.", "caveats": ["It is sometimes given in P3, a subgroup of this structure's R-3."]}, "notes": ["VASP calculated the vibrations at Γ from displacements in rVV10, for the relaxed crystal, in its magnetic order."], "structure": {"cell": {"a": 6.396, "c": 18.209}, "sites": [["Cr", "6c", 0, 0, 0.1664], ["Br", "18f", -0.0176, 0.3169, 0.087]], "relaxed_in": "rVV10", "starting_structure": "a measured one from the Crystallography Open Database"}, "values": {"lowest_optical_vibration_at_Γ_in_cm⁻¹": 70, "highest_vibration_at_Γ_without_the_longitudinal_shift_in_cm⁻¹": 283}, "notes_on_the_results": {"notes": ["Optical vibrations at Γ in cm⁻¹, each with the element that has the largest share of its kinetic energy: 70 (×2, 100% Br), 81 (97% Br), 102 (100% Br), 109 (×2, 96% Br), 114 (75% Br), 134 (×2, 91% Br), 140 (×2, 93% Br), 147 (×2, 100% Br), 171 (100% Br), 173 (100% Br), 218 (74% Cr), 235 (×2, 78% Cr), 258 (×2, 84% Cr), 283 (79% Cr). In a polar crystal these are the transverse frequencies.", "Each element's frequency in cm⁻¹, if one of its atoms moved in every primitive cell, all in step, with the other atoms held, as a root mean square over sites and directions: Cr 226 and Br 130. The root mean square of all the frequencies at Γ, with the three acoustic ones as zero, is 160 cm⁻¹."]}, "run_times": {"this_calculation": ["VASP, rVV10 forces in one displaced cell for Γ phonons, 8 runs (8 atoms, 100 k-points, spin-polarised): 3.4 to 5.7 min each on 16 vCPUs, summing to 35 min."]}}